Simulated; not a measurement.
{"formula": "RuMo2S4", "space_group": "P-1", "property": "band gap", "method": {"name": "HSE06, without phonons or spin–orbit coupling, but for the values that name the coupling", "program": "dft", "known_error": "In our tests on 13 compounds of Ru, Rh or Os without moments, to which it gave under 2.3 eV, HSE06's gap was always wider than the measured one, by 0.35 eV on average."}, "structure": {"cell": {"a": 6.477, "b": 6.471, "c": 6.571, "alpha": 94.48, "beta": 91.82, "gamma": 93.96}, "sites": [["Ru", "2i", 0.0918, 0.4474, 0.2662], ["Mo", "2i", 0.0442, 0.2298, 0.9043], ["Mo", "2i", 0.2697, 0.5887, 0.9448], ["S", "2i", 0.1222, 0.8674, 0.7773], ["S", "2i", 0.2101, 0.3819, 0.6205], ["S", "2i", 0.2814, 0.7726, 0.279], ["S", "2i", 0.3661, 0.276, 0.1142]], "relaxed_in": "r²SCAN", "starting_structure": "a guess, made by putting other elements into another crystal's structure, and relaxing or resizing it with learned potentials"}, "values": {"band_gap_eV": 1.07, "gap_type": "direct", "valence_top_at": "Γ", "conduction_bottom_at": "Γ", "least_direct_gap_eV": 1.07, "band_gap_with_spin_orbit_eV": 1.07}, "ground_state": {"method": "r²SCAN", "program": "dft", "energy_above_hull_meV_per_atom": 5, "band_gap_eV": 0.68, "magnetic_order": "none"}, "notes_on_the_results": {"notes": ["Spin–orbit coupling doesn't change the gap in r²SCAN on this structure, and so is taken not to change HSE06's."]}, "run_times": {"this_property": ["HSE06 single point with band energies (14 atoms, 54 k-points, bands at 6 k-points): 27 s on 16 vCPUs (AMD EPYC).", "HSE06 single point (14 atoms, 54 k-points): 23 s on 16 vCPUs (AMD EPYC).", "r²SCAN+SOC single point with band energies (14 atoms, 54 k-points, with a search for the band edges over many further k-points): 25 s on 16 vCPUs (AMD EPYC).", "Together these used 20 vCPU-minutes.", "Of these, the runs added for a study of the band edges with spin–orbit coupling (methods run: r²SCAN+SOC) used 6.7 vCPU-minutes.", "A calculation may also rest on runs that weren't added for it."]}}